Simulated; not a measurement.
{"formula": "SrHgCd2F8", "space_group": "Pmmm", "property": "electric field gradients and quadrupole couplings", "method": {"name": "r²SCAN", "program": "dft", "known_error": "These runs use's own PAW data, which differ from the ground state's."}, "notes": ["The gradients are for atoms at rest. Vzz is the tensor's principal value of largest size. A coupling is the size of eQVzz/h, for the isotope's tabulated quadrupole moment Q (Stone, IAEA, INDC(NDS)-0833, 2021). A site's number counts its element's sites in the structure's order.", "Spin–orbit coupling is left out, which can move the gradients at and beside Hg. In our tests it moved some heavy elements' by next to nothing, and Bi's in Bi₂Se₃ by over half.", "We haven't compared a gradient at Hg with measurement, so the known error doesn't cover it.", "The remaining notes are on the crystal's structure and ground state.", "The gap of a halide in r²SCAN is typically 25 to 35% too narrow, by our tests.", "With spin–orbit coupling a gap in r²SCAN is usually too narrow, so it needn't be nearer the real one than the gap without."], "structure": {"cell": {"a": 3.913, "b": 5.558, "c": 7.771}, "sites": [["Sr", "1a", 0, 0, 0], ["Hg", "1c", 0, 0, 0.5], ["Cd", "2t", 0.5, 0.5, 0.2546], ["F", "2o", 0.5, 0.2656, 0], ["F", "2p", 0.5, 0.2563, 0.5], ["F", "4u", 0, 0.2617, 0.2563]], "relaxed_in": "r²SCAN", "starting_structure": "a calculated one from the Alexandria database"}, "values": {"sites": {"Sr": {"Vzz_1e21_V_per_m2": -2.19, "asymmetry": 0.18, "isotope": "87Sr", "quadrupole_coupling_size_MHz": 16.2, "highest_NQR_line_MHz": 2.69}, "Hg": {"Vzz_1e21_V_per_m2": -3.34, "asymmetry": 0.79, "Vzz_axis": "along b", "isotope": "201Hg", "quadrupole_coupling_size_MHz": 31.3, "highest_NQR_line_MHz": 17.2}, "Cd": {"Vzz_1e21_V_per_m2": 1.18, "asymmetry": 0.48}, "F1": {"Vzz_1e21_V_per_m2": 3.56, "asymmetry": 0.73}, "F2": {"Vzz_1e21_V_per_m2": 0.53, "asymmetry": 0.59}, "F3": {"Vzz_1e21_V_per_m2": -3.68, "asymmetry": 0.33}}}, "ground_state": {"method": "r²SCAN", "program": "dft", "energy_above_hull_meV_per_atom": 15, "magnetic_order": "none"}, "run_times": {"this_property": ["r²SCAN single point with electric field gradients (12 atoms, 240 k-points): 17 s on 4 vCPUs (Intel Xeon)."]}}